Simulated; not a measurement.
{"step": "Rh(C2H4)2(Cp)* → Rh(cyclo[CCHCHCHCH])(C2H4)2* + H*", "abbreviations": {"Cp": "cyclopentadienyl, C5H5"}, "face": "Rh(111)", "about": "Part of a network of reactions for the thermal atomic layer deposition of Rh on itself. The slab was cut from the crystal at rev-vdW-DF2's lattice (a = 3.811 Å), and is 6.6 Å thick, with its lowest 50% of atoms held. In rev-vdW-DF2's tests of this slab with Cl, CO and an adatom, a finer k-mesh than the energies' moved an energy of adsorption by up to 0.01 eV (0.6%), a wider cell (where the site was the same) by 0.04 eV (2.1%), and more held layers by 0.06 eV (3.0%), where the percentages are of those energies' mean size. The clean slab has no moment in rev-vdW-DF2, but r²SCAN+rVV10 has a magnetic state that is 3 meV an atom lower, which isn't used.", "method": "Plane-wave PAW DFT in our DFT code. rev-vdW-DF2 made the structures and vibrations, from starts that learned potentials proposed, and r²SCAN+rVV10, optB88-vdW and RPBE are single points on those structures. optB88-vdW is close kin to rev-vdW-DF2, so their agreement shows little, and RPBE has no dispersion, so it binds large fragments too weakly. A star marks what is adsorbed. Each fragment is alone in its cell on a clean face, where a film that grows is crowded and rough. Energies are electronic, with no zero-point energy unless they say so. The slab is Rh100, with its lowest 50 atoms held, in a cell of 1.57 nm² by 27.5 Å, with a dipole correction. Its k-mesh is 2×2 shifted for structures and 3×3 for energies, which are extrapolated from a Gaussian smearing of 0.2 eV. Each energy had a search for lower electronic states. rev-vdW-DF2's also tested for a magnet, and the other methods have spin only where it found one. Wavenumbers are with the slab held still, so by the reduced mass the stretch of a bond to one of its atoms is too low, by up to about half where that atom is much the lighter. Reactants and products are each at their lowest found, and apart, from runs that aren't among those timed here. For a metal complex that any cycle doses, a whole silane, H2, O2, O3 and N2O, that is only among the forms in which it lands from the gas. Free molecules and solids were relaxed in rev-vdW-DF2 too, in cells and meshes of their own, and each method has one cutoff for them and the slab. Atoms count as bonded within 1.22 times the sum of their covalent radii plus 0.1 Å, and hollows of different stacking aren't told apart.", "search": "The learned potential PET-MAD began 18 scans and 40 guesses with the bonds half made, and refined the lowest, which it also tried at 24 other places. Another learned potential climbed from 32 copies of the lowest tops. DFT tried 3 of the lowest paths, and a lower one may exist. Moves between sites and conformers are taken to be faster than the step. One calculator jumped between all these structures, which is the likely cause of any warning on its trajectory's energy.", "known_errors": ["Against 15 barriers of small molecules on Ru, Rh, Ir and NiAl, derived from measurements (three are those of functionals that match molecular beams, one of them RPBE), the mean absolute error was 0.41 eV (46% of the mean size) in rev-vdW-DF2, 0.50 (55%) in r²SCAN+rVV10, 0.35 (39%) in optB88-vdW and 0.16 (18%) in RPBE. On average rev-vdW-DF2 put the 7 from the gas 0.56 eV (77%) too low, the 5 splittings on the surface 0.29 eV (31%) too low and the 3 recombinations 0.28 eV (22%) too high. In rev-vdW-DF2, 29 differences between them of over 0.2 eV (0.87 on average) were 58% off, and 86% had the right sign. So rev-vdW-DF2 missed our pass mark (0.2 eV and 25%, with differences under 50% off and 85% right in sign). RPBE met it. Trends between faces are barely tested. No measured case had a halogen, a precursor or a large ligand, or was on Mo or a silicide.", "In all 26 whole reactions that were checked against tabulated enthalpies (of metal halides, carbonyls and RuO₄), all four methods put the way from the gaseous precursor to the film too far uphill, by a mean 1.6 to 1.9 eV a molecule (47% to 57% of the mean size). Their spread doesn't show this error, and how it's shared among the steps is unknown.", "A random 162 steps were searched again on PET-MAD alone, about three times as hard and from another seed. In rev-vdW-DF2 its top was over 0.1 eV lower (about 14% of a typical barrier) in 24, and that much higher in 11. Only 10 of the lower ones were converged saddles that lead to the products, and those were at most 0.5 eV lower.", "As a test of the program alone, VASP made r²SCAN+rVV10 single points on the same structures for 1099 steps of smaller fragments without spin. Its barriers differed from our DFT code's by a mean 0.004 eV (0.6% of their mean size), and by at most 0.03."], "outcome": "The top is a saddle that was converged on DFT's forces, with a negative curvature along its mode. DFT relaxations from its two sides gave the structures before and after it. Those could stop at 0.05 eV/Å, so either may be a shelf and no true minimum.", "top_above_the_reactants_eV": {"rev-vdW-DF2": 0.59, "r²SCAN+rVV10": 0.61, "optB88-vdW": 0.6, "RPBE": 0.58, "range": "0.03 eV, 5% of their mean size (0.02 eV without RPBE)"}, "top_above_the_free_molecule_eV": {"rev-vdW-DF2": -0.82, "r²SCAN+rVV10": -1.17, "optB88-vdW": -0.78, "RPBE": 0.84, "range": "2.01 eV, 223% of their mean size (0.39 eV without RPBE)", "signs": "differ, but only by RPBE's"}, "reaction_energy_eV": {"rev-vdW-DF2": -1.73, "r²SCAN+rVV10": -1.95, "optB88-vdW": -1.64, "RPBE": -0.91, "range": "1.04 eV, 67% of their mean size (0.31 eV without RPBE)", "signs": "agree"}, "rates": {"about": "By transition-state theory, at kT/h over the highest in free energy of the top and the two sides, with no tunnelling, diffusion or count of equivalent paths. Where two fragments meet, a constant is per site, and is to be multiplied by both coverages. The adsorbate's atoms vibrate harmonically on a rigid slab, with imaginary modes and those under 50 cm⁻¹ raised to that, which understates the entropy of what is loosely bound.", "°C": [200, 300, 400], "forward": {"rev-vdW-DF2_zero_point_change_to_the_top_eV": -0.13, "rev-vdW-DF2_prefactor_over_the_top_at_300_°C_per_s": "6.9e+12", "log10_rate_constant_per_s": {"rev-vdW-DF2": [7.9, 8.8, 9.4], "r²SCAN+rVV10": [7.6, 8.6, 9.3], "optB88-vdW": [7.7, 8.7, 9.3], "RPBE": [8.0, 8.9, 9.5], "range": [0.4, 0.3, 0.2], "range_without_RPBE": [0.3, 0.2, 0.1]}}, "backward": {"rev-vdW-DF2_zero_point_change_to_the_top_eV": 0.05, "rev-vdW-DF2_prefactor_over_the_top_at_300_°C_per_s": "6.3e+13", "log10_rate_constant_per_s": {"rev-vdW-DF2": [-11.6, -7.1, -3.9], "r²SCAN+rVV10": [-14.1, -9.2, -5.7], "optB88-vdW": [-10.7, -6.3, -3.3], "RPBE": [-2.7, 0.3, 2.3], "range": [11.4, 9.5, 8.0], "range_without_RPBE": [3.4, 2.9, 2.4]}}, "from_the_gas": {"about": "Of an ideal gas that is trapped at every collision, and then either leaves or takes this step, on 15 sites a nm².", "collisions_per_site_and_s_at_10_Pa": [5400.0, 4900.0, 4500.0], "log10_chance_per_collision": {"rev-vdW-DF2": [0.0, 0.0, 0.0], "r²SCAN+rVV10": [0.0, 0.0, 0.0], "optB88-vdW": [0.0, 0.0, 0.0], "RPBE": [-12.5, -11.0, -10.0], "range": [12.5, 11.0, 10.0], "range_without_RPBE": [0.0, 0.0, 0.0]}}}, "in_rev-vdW-DF2": {"apart": {"Rh(C2H4)2(Cp)*": "C to 1 Rh (×5)", "Rh(cyclo[CCHCHCHCH])(C2H4)2*": "Rh to 3 Rh; C to 1 Rh (×6)", "H*": "H to 3 Rh"}, "along_the_path": {"before": {"eV_against_the_top_on_the_structures_mesh": -0.52, "parting_C20–H21_Å": 1.1, "bonded": "C to 1 Rh (×4)"}, "top": {"eV_against_the_top_on_the_structures_mesh": 0.0, "parting_C20–H21_Å": 1.56, "bonded": "C to 1 Rh (×2); C to 3 Rh; H to 1 Rh"}, "after": {"eV_against_the_top_on_the_structures_mesh": -0.65, "parting_C20–H21_Å": 2.92, "bonded": "C to 1 Rh (×2); C to 3 Rh; H to 3 Rh"}}, "at_the_top": {"bonds_to_the_slab_Å": {"C18–Rh(s)": [2.33], "C20–Rh(s)": [2.03, 2.51, 2.53], "H21–Rh(s)": [1.62], "C22–Rh(s)": [2.26]}, "own_bonds_Å": {"Rh1–C2": 2.12, "Rh1–C5": 2.13, "C2–C5": 1.42, "Rh1–C8": 2.16, "Rh1–C11": 2.15, "C8–C11": 1.41, "Rh1–C14": 2.24, "Rh1–C16": 2.29, "C14–C16": 1.42, "Rh1–C18": 2.31, "C16–C18": 1.43, "Rh1–C20": 2.31, "C18–C20": 1.48, "Rh1–C22": 2.33, "C14–C22": 1.45, "C20–C22": 1.47}, "bader_charge_e": 0.08, "bader_charges_e": {"Rh1": 0.5, "C2": -0.08, "C5": -0.08, "C8": -0.09, "C11": -0.09, "C14": -0.09, "C16": -0.06, "C18": -0.15, "C20": -0.22, "C22": -0.15}, "work_function_eV": {"clean": 5.42, "with_it": 4.32}, "d_band_centre_of_the_bonded_atoms_when_clean_eV": -1.77, "largest_move_of_a_slab_atom_Å": 0.17, "wavenumbers_cm-1": "820i 32 38 51 70 77 114 133 143 186 192 205 234 296 316 337 377 384 417 449 479 519 536 674 700 704 735 791 801 801 802 815 878 887 906 933 944 948 959 966 996 1038 1054 1089 1183 1186 1194 1214 1233 1276 1348 1379 1421 1428 1485 1494 1894 3007 3007 3020 3029 3054 3067 3084 3089 3106 3114 3124 3139", "structure_Å": "Rh1 0.00 0.00 4.11; C2 -0.49 0.08 6.16; H3 -0.01 0.92 6.67; H4 -1.58 0.04 6.29; C5 0.24 -1.10 5.91; H6 -0.28 -2.06 5.82; H7 1.29 -1.18 6.22; C8 1.00 1.90 4.32; H9 0.90 2.43 3.36; H10 0.65 2.46 5.18; C11 1.94 0.86 4.46; H12 2.32 0.60 5.44; H13 2.59 0.59 3.62; C14 -1.32 -1.53 3.14; H15 -1.64 -2.44 3.64; C16 -2.04 -0.31 3.12; H17 -2.99 -0.11 3.62; C18 -1.32 0.64 2.32; H19 -1.50 1.72 2.33; C20 -0.11 -0.03 1.80; H21 1.26 0.70 1.74; C22 -0.16 -1.42 2.27; H23 0.70 -2.09 2.34; Rh(s) -1.83 0.59 0.05; Rh(s) -0.45 -1.81 0.06; Rh(s) 0.93 0.59 0.16"}}, "notes": ["Rh(C2H4)2(Cp)* is taken as it lands from the gas, with no full bond from its Rh to the slab. A form with one may be much lower, and may be the one in which it lands on another face.", "Whatever has over nine atoms other than H is in a wider cell than the rest. Each energy is taken against its own cell's clean slab.", "In RPBE the reactant lies above the free molecule at this structure, so that method's rates here mean little."], "doubts": ["Some of these results are doubtful; see the notes after them."], "notes_on_the_results": {"doubts": ["Rh(cyclo[CCHCHCHCH])(C2H4)2* has a ring that lies on the slab, and holds its Rh by only one carbon, so it's well on the way to splitting."]}, "run_times": ["a search for a fragment's poses with the learned potential PET-MAD (123 atoms): 1,338 s on 16 vCPUs (AMD EPYC).", "a search for a step's saddles with the learned potential PET-MAD (123 atoms): 2,639 s on 16 vCPUs (AMD EPYC).", "rev-vdW-DF2 search for a saddle and its ends in our DFT code, with the learned potential PET-MAD choosing the steps (123 atoms): 3,143 s on 16 vCPUs (AMD EPYC).", "rev-vdW-DF2 relaxation of a slab in our DFT code (100 atoms): 59 s on 16 vCPUs (AMD EPYC).", "rev-vdW-DF2 single point on a slab in our DFT code, with a search for lower electronic states, 3 runs (100 to 123 atoms): 39 to 1,712 s each on 16 vCPUs (AMD EPYC).", "r²SCAN+rVV10 single point on a slab in our DFT code, with a search for lower electronic states, 2 runs (100 to 123 atoms): 298 to 668 s each on 16 vCPUs (AMD EPYC).", "optB88-vdW single point on a slab in our DFT code, with a search for lower electronic states, 2 runs (100 to 123 atoms): 86 to 185 s each on 16 vCPUs (AMD EPYC).", "RPBE single point on a slab in our DFT code, with a search for lower electronic states, 2 runs (100 to 123 atoms): 68 to 138 s each on 16 vCPUs (AMD EPYC).", "searches for saddles and their ends with a learned potential, and not DFT (123 atoms): 14 s on one shared H100.", "rev-vdW-DF2 force constants of an adsorbate by finite differences in our DFT code, 4 runs (123 atoms): 1,559 to 2,363 s each on 16 vCPUs (AMD EPYC, Intel Xeon)."]}